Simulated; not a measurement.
{"formula": "ScCo5Ga7", "space_group": "Imm2", "property": "electric field gradients and quadrupole couplings", "method": {"name": "r²SCAN", "program": "dft", "known_error": "In our tests on 74 crystals, none a known magnet or with a U, 83 quadrupole couplings lay typically 10% from the measured ones, but small ones can be far off, and in four salts with nearly degenerate d orbitals Fe's Mössbauer splittings were mostly 1.6 to 3 times too large."}, "notes": ["The gradients are for atoms at rest. Vzz is the tensor's principal value of largest size. A coupling is the size of eQVzz/h, for the isotope's tabulated quadrupole moment Q (Stone, IAEA, INDC(NDS)-0833, 2021). A site's number counts its element's sites in the structure's order.", "The gradients are those of the magnetic state, whose order, uneven filling of the orbitals or slight distortion can give a site a gradient or an asymmetry that the structure's symmetry forbids. Where it makes a site's atoms differ, the largest is given. An NQR line leaves out the hyperfine field of that order, which would split it.", "The remaining notes are on the crystal's structure and ground state.", "r²SCAN puts the magnetic metals Cr, Fe and Co too low in energy beside many of their compounds, so one that has been made can seem unstable, most of all where that element is among its competing phases.", "r²SCAN can give a metal moments that are too large, or that the real one lacks, and can choose the wrong order."], "caution": "Some of these results are doubtful; see the notes after them.", "structure": {"cell": {"a": 4.891, "b": 8.593, "c": 8.388}, "sites": [["Sc", "2a", 0, 0, 0], ["Co", "2b", 0, 0.5, 0.2728], ["Co", "8e", 0.2448, 0.2567, 0.7523], ["Ga", "2a", 0, 0, 0.3512], ["Ga", "2a", 0, 0, 0.6676], ["Ga", "2b", 0, 0.5, 0.7311], ["Ga", "4d", 0, 0.3068, 0.4922], ["Ga", "4d", 0, 0.3422, 0.0162]], "relaxed_in": "r²SCAN", "starting_structure": "a calculated one from the Alexandria database"}, "values": {"sites": {"Sc": {"Vzz_1e21_V_per_m2": -0.67, "asymmetry": 0.21, "isotope": "45Sc", "quadrupole_coupling_size_MHz": 3.56, "highest_NQR_line_MHz": 0.76}, "Co1": {"Vzz_1e21_V_per_m2": 4.2, "asymmetry": 0.23, "isotope": "59Co", "quadrupole_coupling_size_MHz": 42.7, "highest_NQR_line_MHz": 9.09}, "Co2": {"Vzz_1e21_V_per_m2": 3.66, "asymmetry": 0.4, "isotope": "59Co", "quadrupole_coupling_size_MHz": 37.2, "highest_NQR_line_MHz": 7.83}, "Ga1": {"Vzz_1e21_V_per_m2": 6.1, "asymmetry": 0.3, "Vzz_axis": "along a", "isotope": "69Ga", "quadrupole_coupling_size_MHz": 25.2, "highest_NQR_line_MHz": 12.8}, "Ga2": {"Vzz_1e21_V_per_m2": 1.28, "asymmetry": 0.23, "Vzz_axis": "along a", "isotope": "69Ga", "quadrupole_coupling_size_MHz": 5.3, "highest_NQR_line_MHz": 2.67}, "Ga3": {"Vzz_1e21_V_per_m2": 9.76, "asymmetry": 0.78, "Vzz_axis": "along c", "isotope": "69Ga", "quadrupole_coupling_size_MHz": 40.3, "highest_NQR_line_MHz": 22.1}, "Ga4": {"Vzz_1e21_V_per_m2": -8.38, "asymmetry": 0.78, "Vzz_axis": "at 36° to its shortest bond (to Co)", "isotope": "69Ga", "quadrupole_coupling_size_MHz": 34.6, "highest_NQR_line_MHz": 19.0}, "Ga5": {"Vzz_1e21_V_per_m2": 7.97, "asymmetry": 0.92, "Vzz_axis": "along a", "isotope": "69Ga", "quadrupole_coupling_size_MHz": 33.0, "highest_NQR_line_MHz": 18.7}}}, "ground_state": {"method": "r²SCAN", "program": "dft", "energy_above_hull_meV_per_atom": 44, "magnetic_order": "ferromagnetic"}, "notes_on_the_results": {"notes": ["By Löwdin's projections, Ga3's p orbital along the axis of Vzz holds 0.68 electrons, and the two across it 0.87 each on average; Ga4's p orbital along the axis of Vzz holds 0.93 electrons, and the two across it 0.76 each on average; Ga5's p orbital along the axis of Vzz holds 0.63 electrons, and the two across it 0.85 each on average. These counts move charge from anions to cations, so they compare only between sites with like neighbours, and to about 0.03 electron. In our tests such counts followed large changes of a gradient, but not always those of about 10%.", "At Sc, Co1 and Co2, a coarser mesh of k-points may change the gradient by up to a quarter, or by 0.04 × 10²¹ V/m² where it is small.", "Where the asymmetry is near 1, Vzz's sign and axis say little."]}, "run_times": {"this_property": ["r²SCAN single point with electric field gradients, 2 runs (13 atoms, spin-polarised): 88 s (500 k-points) and 2.8 min (1,215 k-points) on 16 vCPUs (AMD EPYC).", "r²SCAN single point (13 atoms, 500 k-points, spin-polarised): 82 s on 16 vCPUs (AMD EPYC).", "Together these used 90 vCPU-minutes."]}}